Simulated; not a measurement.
{"formula": "Mg5Au6In", "space_group": "Immm", "property": "optical response and colour of a metal", "method": {"name": "r²SCAN", "program": "dft", "known_error": "In our tests on 21 metals, its reflectance near 633 nm missed the measured one by 4 percentage points in the median, but by 19 to 28 in copper, TiN and AuAl₂, and in an earlier test by 38 in VN."}, "notes": ["The spectrum is that of independent particles, without local fields or spin–orbit coupling. The free electrons' damping isn't calculated, but taken as 0.1 eV. The transitions between bands are smeared by 0.1 eV, and their lifetimes, which would smooth peaks and dips, are left out.", "A reflectance is a flat surface's at normal incidence, and the colour is that of its mirror reflection in daylight. They and ε are means over polarisations. The film is free-standing and has that mean ε, and the sunlight is AM1.5G. The sphere is far smaller than the wavelength, and a value for a range is a mean over photon energy.", "r²SCAN puts the filled d bands of Au too high, so any transitions from them begin too low, in a true metal by some tenths of an eV.", "The lowest plasmon is taken as the first energy at which ε₁ rises through zero with an ε₂ under 2, or under 5 if that zero is sharp. The strongest peak of energy loss can lie far higher. Over 8 eV ε₁ often grazes zero, so the plasmon can be many eV wide, and another zero could have counted. Its energy hasn't been tested against measurement."], "structure": {"cell": {"a": 4.625, "b": 6.688, "c": 13.869}, "sites": [["Mg", "2a", 0, 0, 0], ["Mg", "4i", 0, 0, 0.3359], ["Mg", "4j", 0.5, 0, 0.1683], ["Au", "4h", 0, 0.2654, 0.5], ["Au", "8l", 0, 0.242, 0.1714], ["In", "2d", 0.5, 0, 0.5]], "relaxed_in": "r²SCAN", "starting_structure": "a calculated one from the Alexandria database"}, "values": {"unscreened_plasma_energy_of_free_electrons_eV": 7.36, "least_unscreened_plasma_energy_over_polarisations_eV": 6.88, "polarisation_of_plasmon_and_onset": "along b", "lowest_plasmon_eV": 14.04, "interband_onset_eV": null, "reflectance_percent": {"450 nm": 86, "550 nm": 86, "633 nm": 85, "650 nm": 85}, "permittivity_at_633_nm": {"ε1": -32, "ε2": 17}, "interband_ε2": {"0.5 eV": 110, "0.75 eV": 47, "1 eV": 32, "1.25 eV": 32, "1.5 eV": 39, "2 eV": 15, "3 eV": 3.4, "5 eV": 3.0}, "plasmonic_quality_−ε1/ε2_at_633_nm": 1.9, "colour_CIELAB": {"L*": 94, "a*": 0, "b*": 0, "C*": 1}, "sunlight_absorbed_by_an_opaque_piece_percent": 16, "daylight_through_a_10_nm_film_percent": 21, "width_of_hyperbolic_range_eV": 0.0, "absorption_of_a_small_sphere_in_water_um2_per_um3": {"400 to 700 nm": 7.8, "700 to 1350 nm": 2.2}, "mean_interband_ε2_from_800_to_2500_nm": 44}, "ground_state": {"method": "r²SCAN", "program": "dft", "energy_above_hull_meV_per_atom": 6, "magnetic_order": "none"}, "notes_on_the_results": {"notes": ["The free electrons' plasma energy is 7.36 eV (7.4 along a, 7.8 along b and 6.9 along c). The plasmon is given for light polarised along b, where the crystal conducts best. That polarisation's ε₁ first rises through zero at 7.86 eV, but with an ε₂ of 2.2 that is too damped to count as a plasmon. With such a loss a zero counts only if its width is under a fifth of its energy, and this one's width is more than that energy. The lowest zero that is sharp, or has little loss, is the plasmon at 14.04 eV.", "Up to 8 eV, the mean ε₂ of the transitions between bands has a local peak of 3.3 at 5.8 eV. For light polarised along b, the ε₂ of the transitions between bands is already over 1 at 0.3 eV, the lowest energy that is looked at, so no onset is given. A clear window, in which it stays under 1 just above the plasmon, is looked for only where the plasmon lies under 5 eV.", "At 633 nm, depending on the polarisation, it reflects 85% along a, 87% along b and 84% along c, a contrast of 3 points.", "Between 0.5 and 5 eV, a small sphere of it in water absorbs with its most prominent peak at 4.18 eV, where its cross-section for each volume is 204 μm² per μm³ and ε is −3.3 + 2.0i for the polarisation that absorbs most. The sphere's plasmon needs ε₁ near −3.5 and a small ε₂.", "From 7.87 eV to 8 eV, the highest that is looked at, ε₁ is negative for one polarisation and positive for another. But to count as hyperbolic it has to be larger in size than ε₂ in both, and no such range is 0.05 eV wide. Within that stretch it comes nearest at 7.99 eV, where ε is −0.02 + 2.2i along a, 0.01 + 2.2i along b and 0.03 + 2.2i along c."]}, "run_times": {"this_property": ["r²SCAN single point with independent-particle optics (12 atoms, 320 k-points, 160-point k-mesh for the optics, 156 bands, k·p interpolation between the k-points): 3.1 min on 4 vCPUs (AMD EPYC)."]}}